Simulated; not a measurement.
{"material": "amorphous Zn₁O₀.₇₃N₀.₁₈ on 4H-SiC", "family": "amorphous insulators on GaN and silicon carbide", "design": {"channel": "4H-SiC", "host": "Zn", "guest": null, "share": 0.3, "nitrogen": 0.2}, "what": "one periodic stack of amorphous Zn₁O₀.₇₃N₀.₁₈ and 4H-SiC(0001), with two interfaces", "formula": "Zn73C120H24N16O61Si120", "method": "Quenched from the melt with the learned potential PET-MAD, and partly relaxed in r²SCAN with the channel's inner planes held. The barriers use this stack's line-up, HSE06 edges for the channel, and dielectric-dependent PBE0 edges for the vibrating glass. The channel is two mirrored halves, whose backs are capped with hydrogen and face each other across a gap.", "check_against_measurements": {"summary": "Barriers for holes were compared with 18 photoemission values from three groups, mostly of simple oxides on GaN. A change of insulator within one group's values was 0.63 eV off, against 1.03 eV for predicting no change, but among the metal oxides alone it was hardly better than predicting no change. Barriers for electrons failed the same check (1.6 eV off, no better than no change), and oxynitrides, the interface's own dipole and the other properties are unchecked.", "properties": {"barrier for holes": {"bar": "missed, with an error in a change of 0.63 eV, where 0.5 was allowed and predicting no change gives 1.03", "least_change_taken_as_resolved": "0.65 eV"}}, "failed": {"barrier for electrons": "an error in a change of 1.63 eV, against a bar of 0.50 and 1.60 for predicting no change"}}, "known_limit": "Against 12 measured cases on GaN and SiC, ten of this method's conduction edges were within about 0.8 eV, as often high as low. MgO's was about 3 eV too low, and that of an oxide of Al and Ti 1.5 eV too high. So a change in the barrier for electrons between insulators was no better than predicting none.", "caveats": ["By our own rule, a cell is partly crystallised if its cations' strongest Bragg peak is over half a perfect crystal's. Glassy ones have 0.15 to 0.4 of it, and some lie between.", "The hybrid's gaps of these glasses can miss those of real films by about 2 eV either way. Silica's is 9.9 eV against a measured 8.9 (Afanas'ev and Stesmans, 2000), and MgO's barriers on GaN are 2.3 eV for holes and 0.1 for electrons, against a measured 1.2 and 2.8 (Supardan and colleagues, 2019)."], "quench_ps": 13.8, "partly_crystallised": false, "strongest_bragg_peak_of_the_cations": 0.239, "barriers_ev": {"electrons": -2.403, "holes": 1.425}, "r2scan_gap_at_one_k_point_ev": 0.64, "largest_force_left_ev_angstrom": 0.141, "structure_from_learned_potential": {"lattice_angstrom": [[9.228, 5.328, 0.0], [-9.228, 5.328, 0.0], [0.0, 0.0, 48.681]], "sites_fractional": [["Si", 0.9986, 0.4993, 0.5635], ["Si", 0.166, 0.8333, 0.5633], ["Si", 0.9989, 0.0002, 0.5628], ["Si", 0.172, 0.3366, 0.5652], ["Si", 0.3312, 0.6684, 0.563], ["Si", 0.3332, 0.1674, 0.5627], ["Si", 0.5016, 0.5006, 0.5629], ["Si", 0.6676, 0.8346, 0.563], ["Si", 0.4996, 0.0007, 0.5638], ["Si", 0.6677, 0.3332, 0.5631], ["Si", 0.8324, 0.6668, 0.5632], ["Si", 0.8339, 0.1677, 0.5639], ["C", 0.1645, 0.6665, 0.5501], ["C", 0.3332, 0.0, 0.5503], ["C", 0.1667, 0.1678, 0.5504], ["C", 0.3354, 0.5027, 0.5505], ["C", 0.4999, 0.8346, 0.5505], ["C", 0.5009, 0.3337, 0.5501], ["C", 0.6668, 0.6676, 0.55], ["C", 0.8332, 0.0014, 0.5501], ["C", 0.6668, 0.1664, 0.5505], ["C", 0.833, 0.5001, 0.5502], ["C", 0.9997, 0.8336, 0.5502], ["C", 0.0019, 0.3339, 0.5511], ["Si", 0.166, 0.6664, 0.5114], ["Si", 0.3332, 0.9998, 0.5115], ["Si", 0.1665, 0.1671, 0.5116], ["Si", 0.3334, 0.5003, 0.5116], ["Si", 0.4999, 0.8336, 0.5115], ["Si", 0.5001, 0.3334, 0.5113], ["Si", 0.6665, 0.6668, 0.5113], ["Si", 0.8333, 0.0005, 0.5114], ["Si", 0.6666, 0.1665, 0.5116], ["Si", 0.8333, 0.5, 0.5114], ["Si", 0.0, 0.8333, 0.5114], ["Si", 0.0005, 0.3334, 0.5119], ["C", 0.1667, 0.5, 0.4984], ["C", 0.3333, 0.8333, 0.4984], ["C", 0.1667, 1.0, 0.4984], ["C", 0.3333, 0.3333, 0.4984], ["C", 0.5, 0.6667, 0.4984], ["C", 0.5, 0.1667, 0.4984], ["C", 0.6667, 0.5, 0.4984], ["C", 0.8333, 0.8333, 0.4984], ["C", 0.6667, 1.0, 0.4984], ["C", 0.8333, 0.3333, 0.4984], ["C", 0.0, 0.6667, 0.4984], ["C", 0.0, 0.1667, 0.4984], ["Si", 0.1667, 0.5, 0.4595], ["Si", 0.3333, 0.8333, 0.4595], ["Si", 0.1667, 1.0, 0.4595], ["Si", 0.3333, 0.3333, 0.4595], ["Si", 0.5, 0.6667, 0.4595], ["Si", 0.5, 0.1667, 0.4595], ["Si", 0.6667, 0.5, 0.4595], ["Si", 0.8333, 0.8333, 0.4595], ["Si", 0.6667, 1.0, 0.4595], ["Si", 0.8333, 0.3333, 0.4595], ["Si", 0.0, 0.6667, 0.4595], ["Si", 0.0, 0.1667, 0.4595], ["C", 0.1667, 0.6667, 0.4465], ["C", 0.3333, 0.0, 0.4465], ["C", 0.1667, 0.1667, 0.4465], ["C", 0.3333, 0.5, 0.4465], ["C", 0.5, 0.8333, 0.4465], ["C", 0.5, 0.3333, 0.4465], ["C", 0.6667, 0.6667, 0.4465], ["C", 0.8333, 0.0, 0.4465], ["C", 0.6667, 0.1667, 0.4465], ["C", 0.8333, 0.5, 0.4465], ["C", 0.0, 0.8333, 0.4465], ["C", 0.0, 0.3333, 0.4465], ["Si", 0.1667, 0.6667, 0.4078], ["Si", 0.3333, 0.0, 0.4078], ["Si", 0.1667, 0.1667, 0.4078], ["Si", 0.3333, 0.5, 0.4078], ["Si", 0.5, 0.8333, 0.4078], ["Si", 0.5, 0.3333, 0.4078], ["Si", 0.6667, 0.6667, 0.4078], ["Si", 0.8333, 0.0, 0.4078], ["Si", 0.6667, 0.1667, 0.4078], ["Si", 0.8333, 0.5, 0.4078], ["Si", 0.0, 0.8333, 0.4078], ["Si", 0.0, 0.3333, 0.4078], ["C", 1.0, 0.5, 0.395], ["C", 0.1667, 0.8333, 0.395], ["C", 0.0, 0.0, 0.395], ["C", 0.1667, 0.3333, 0.395], ["C", 0.3333, 0.6667, 0.395], ["C", 0.3333, 0.1667, 0.395], ["C", 0.5, 0.5, 0.395], ["C", 0.6667, 0.8333, 0.395], ["C", 0.5, 1.0, 0.395], ["C", 0.6667, 0.3333, 0.395], ["C", 0.8333, 0.6667, 0.395], ["C", 0.8333, 0.1667, 0.395], ["Si", 1.0, 0.5, 0.356], ["Si", 0.1667, 0.8333, 0.356], ["Si", 0.0, 0.0, 0.356], ["Si", 0.1667, 0.3333, 0.356], ["Si", 0.3333, 0.6667, 0.356], ["Si", 0.3333, 0.1667, 0.356], ["Si", 0.5, 0.5, 0.356], ["Si", 0.6667, 0.8333, 0.356], ["Si", 0.5, 1.0, 0.356], ["Si", 0.6667, 0.3333, 0.356], ["Si", 0.8333, 0.6667, 0.356], ["Si", 0.8333, 0.1667, 0.356], ["C", 0.1667, 0.6667, 0.3431], ["C", 0.3333, 0.0, 0.3431], ["C", 0.1667, 0.1667, 0.3431], ["C", 0.3333, 0.5, 0.3431], ["C", 0.5, 0.8333, 0.3431], ["C", 0.5, 0.3333, 0.3431], ["C", 0.6667, 0.6667, 0.3431], ["C", 0.8333, 0.0, 0.3431], ["C", 0.6667, 0.1667, 0.3431], ["C", 0.8333, 0.5, 0.3431], ["C", 0.0, 0.8333, 0.3431], ["C", 0.0, 0.3333, 0.3431], ["H", 0.1667, 0.6667, 0.3211], ["H", 0.3333, 0.0, 0.3211], ["H", 0.1667, 0.1667, 0.3211], ["H", 0.3333, 0.5, 0.3211], ["H", 0.5, 0.8333, 0.3211], ["H", 0.5, 0.3333, 0.3211], ["H", 0.6667, 0.6667, 0.3211], ["H", 0.8333, 0.0, 0.3211], ["H", 0.6667, 0.1667, 0.3211], ["H", 0.8333, 0.5, 0.3211], ["H", 0.0, 0.8333, 0.3211], ["H", 0.0, 0.3333, 0.3211], ["Si", 0.9978, 0.502, 0.0002], ["Si", 0.166, 0.8374, 0.9992], ["Si", 0.9997, 0.001, 0.9993], ["Si", 0.1689, 0.3376, 0.9985], ["Si", 0.3341, 0.6686, 0.9987], ["Si", 0.3359, 0.1714, 0.9997], ["Si", 0.5016, 0.5004, 0.0], ["Si", 0.6633, 0.833, 0.9989], ["Si", 0.4977, 0.0019, 0.9996], ["Si", 0.6675, 0.3356, 0.0005], ["Si", 0.8332, 0.6674, 0.0018], ["Si", 0.8302, 0.1682, 0.0004], ["C", 0.1664, 0.6699, 0.0121], ["C", 0.3325, 0.0028, 0.0125], ["C", 0.1675, 0.1692, 0.0119], ["C", 0.3341, 0.5017, 0.0126], ["C", 0.4993, 0.8362, 0.0125], ["C", 0.5007, 0.3342, 0.0132], ["C", 0.6659, 0.6685, 0.0132], ["C", 0.8323, 0.0007, 0.0124], ["C", 0.6644, 0.1674, 0.0131], ["C", 0.8326, 0.5004, 0.0137], ["C", 0.0009, 0.8361, 0.0131], ["C", 0.0003, 0.335, 0.0124], ["Si", 0.1669, 0.6675, 0.0512], ["Si", 0.3331, 0.0003, 0.0515], ["Si", 0.1668, 0.1673, 0.0512], ["Si", 0.3332, 0.5002, 0.0512], ["Si", 0.5, 0.8338, 0.0513], ["Si", 0.4998, 0.3333, 0.0518], ["Si", 0.6662, 0.6672, 0.0517], ["Si", 0.8331, 0.9998, 0.0513], ["Si", 0.6661, 0.1664, 0.0517], ["Si", 0.8332, 0.4998, 0.0521], ["Si", 0.0006, 0.8342, 0.0517], ["Si", 0.0006, 0.3336, 0.0513], ["C", 0.1667, 0.5, 0.0645], ["C", 0.3333, 0.8333, 0.0645], ["C", 0.1667, 1.0, 0.0645], ["C", 0.3333, 0.3333, 0.0645], ["C", 0.5, 0.6667, 0.0645], ["C", 0.5, 0.1667, 0.0645], ["C", 0.6667, 0.5, 0.0645], ["C", 0.8333, 0.8333, 0.0645], ["C", 0.6667, 1.0, 0.0645], ["C", 0.8333, 0.3333, 0.0645], ["C", 0.0, 0.6667, 0.0645], ["C", 0.0, 0.1667, 0.0645], ["Si", 0.1667, 0.5, 0.1034], ["Si", 0.3333, 0.8333, 0.1034], ["Si", 0.1667, 1.0, 0.1034], ["Si", 0.3333, 0.3333, 0.1034], ["Si", 0.5, 0.6667, 0.1034], ["Si", 0.5, 0.1667, 0.1034], ["Si", 0.6667, 0.5, 0.1034], ["Si", 0.8333, 0.8333, 0.1034], ["Si", 0.6667, 1.0, 0.1034], ["Si", 0.8333, 0.3333, 0.1034], ["Si", 0.0, 0.6667, 0.1034], ["Si", 0.0, 0.1667, 0.1034], ["C", 0.1667, 0.6667, 0.1164], ["C", 0.3333, 0.0, 0.1164], ["C", 0.1667, 0.1667, 0.1164], ["C", 0.3333, 0.5, 0.1164], ["C", 0.5, 0.8333, 0.1164], ["C", 0.5, 0.3333, 0.1164], ["C", 0.6667, 0.6667, 0.1164], ["C", 0.8333, 0.0, 0.1164], ["C", 0.6667, 0.1667, 0.1164], ["C", 0.8333, 0.5, 0.1164], ["C", 0.0, 0.8333, 0.1164], ["C", 0.0, 0.3333, 0.1164], ["Si", 0.1667, 0.6667, 0.1552], ["Si", 0.3333, 0.0, 0.1552], ["Si", 0.1667, 0.1667, 0.1552], ["Si", 0.3333, 0.5, 0.1552], ["Si", 0.5, 0.8333, 0.1552], ["Si", 0.5, 0.3333, 0.1552], ["Si", 0.6667, 0.6667, 0.1552], ["Si", 0.8333, 0.0, 0.1552], ["Si", 0.6667, 0.1667, 0.1552], ["Si", 0.8333, 0.5, 0.1552], ["Si", 0.0, 0.8333, 0.1552], ["Si", 0.0, 0.3333, 0.1552], ["C", 1.0, 0.5, 0.168], ["C", 0.1667, 0.8333, 0.168], ["C", 0.0, 0.0, 0.168], ["C", 0.1667, 0.3333, 0.168], ["C", 0.3333, 0.6667, 0.168], ["C", 0.3333, 0.1667, 0.168], ["C", 0.5, 0.5, 0.168], ["C", 0.6667, 0.8333, 0.168], ["C", 0.5, 1.0, 0.168], ["C", 0.6667, 0.3333, 0.168], ["C", 0.8333, 0.6667, 0.168], ["C", 0.8333, 0.1667, 0.168], ["Si", 1.0, 0.5, 0.2069], ["Si", 0.1667, 0.8333, 0.2069], ["Si", 0.0, 0.0, 0.2069], ["Si", 0.1667, 0.3333, 0.2069], ["Si", 0.3333, 0.6667, 0.2069], ["Si", 0.3333, 0.1667, 0.2069], ["Si", 0.5, 0.5, 0.2069], ["Si", 0.6667, 0.8333, 0.2069], ["Si", 0.5, 1.0, 0.2069], ["Si", 0.6667, 0.3333, 0.2069], ["Si", 0.8333, 0.6667, 0.2069], ["Si", 0.8333, 0.1667, 0.2069], ["C", 0.1667, 0.6667, 0.2198], ["C", 0.3333, 0.0, 0.2198], ["C", 0.1667, 0.1667, 0.2198], ["C", 0.3333, 0.5, 0.2198], ["C", 0.5, 0.8333, 0.2198], ["C", 0.5, 0.3333, 0.2198], ["C", 0.6667, 0.6667, 0.2198], ["C", 0.8333, 0.0, 0.2198], ["C", 0.6667, 0.1667, 0.2198], ["C", 0.8333, 0.5, 0.2198], ["C", 0.0, 0.8333, 0.2198], ["C", 0.0, 0.3333, 0.2198], ["H", 0.1667, 0.6667, 0.2418], ["H", 0.3333, 0.0, 0.2418], ["H", 0.1667, 0.1667, 0.2418], ["H", 0.3333, 0.5, 0.2418], ["H", 0.5, 0.8333, 0.2418], ["H", 0.5, 0.3333, 0.2418], ["H", 0.6667, 0.6667, 0.2418], ["H", 0.8333, 0.0, 0.2418], ["H", 0.6667, 0.1667, 0.2418], ["H", 0.8333, 0.5, 0.2418], ["H", 0.0, 0.8333, 0.2418], ["H", 0.0, 0.3333, 0.2418], ["Zn", 0.0999, 0.2151, 0.8314], ["N", 0.5424, 0.0163, 0.7081], ["O", 0.2023, 0.508, 0.8574], ["Zn", 0.9711, 0.4309, 0.6711], ["Zn", 0.0214, 0.9685, 0.7172], ["Zn", 0.8224, 0.3537, 0.7387], ["Zn", 0.9968, 0.7072, 0.8363], ["O", 0.3104, 0.8434, 0.6555], ["O", 0.6784, 0.7218, 0.702], ["O", 0.4921, 0.3036, 0.6958], ["Zn", 0.3163, 0.2579, 0.7258], ["Zn", 0.3315, 0.5, 0.8277], ["Zn", 0.32, 0.6573, 0.6675], ["N", 0.4421, 0.5275, 0.9121], ["N", 0.1817, 0.1331, 0.6992], ["O", 0.8481, 0.5907, 0.8117], ["Zn", 0.1797, 0.916, 0.7519], ["N", 0.9781, 0.8875, 0.756], ["Zn", 0.4972, 0.6583, 0.9461], ["O", 0.8363, 0.6659, 0.9685], ["Zn", 0.2941, 0.5726, 0.8947], ["O", 0.4234, 0.4461, 0.743], ["O", 0.7924, 0.5713, 0.9136], ["Zn", 0.0191, 0.3405, 0.6189], ["N", 0.3625, 0.1293, 0.8476], ["N", 0.6589, 0.8281, 0.9633], ["O", 0.0177, 0.7442, 0.8745], ["O", 0.6698, 0.3317, 0.597], ["O", 0.6469, 0.9896, 0.6454], ["O", 0.8314, 0.1689, 0.5978], ["N", 0.9226, 0.3179, 0.8149], ["O", 0.9889, 0.5035, 0.9666], ["O", 0.8178, 0.8337, 0.6457], ["Zn", 0.1706, 0.5718, 0.7324], ["O", 0.7349, 0.8079, 0.8759], ["O", 0.6699, 0.8363, 0.5967], ["Zn", 0.6771, 0.1703, 0.6233], ["Zn", 0.5012, 0.8299, 0.6189], ["Zn", 0.8244, 0.6852, 0.6697], ["O", 0.2063, 0.7934, 0.823], ["O", 0.5455, 0.3435, 0.7983], ["O", 0.5066, 0.0148, 0.7955], ["Zn", 0.5073, 0.3315, 0.6168], ["Zn", 0.8293, 0.5071, 0.9484], ["O", 0.1658, 0.8337, 0.5973], ["Zn", 0.6116, 0.9247, 0.8823], ["Zn", 0.1363, 0.8435, 0.6679], ["Zn", 0.3242, 0.4814, 0.7743], ["O", 0.3455, 0.1791, 0.9651], ["Zn", 0.0295, 0.2993, 0.7847], ["O", 0.3395, 0.1085, 0.7491], ["O", 0.345, 0.6504, 0.7086], ["N", 0.98, 0.4431, 0.7104], ["Zn", 0.9395, 0.9566, 0.7895], ["Zn", 0.4338, 0.8415, 0.7288], ["Zn", 0.85, 0.7343, 0.8895], ["Zn", 0.6608, 0.9946, 0.9477], ["N", 0.9988, 0.9982, 0.9635], ["Zn", 0.3049, 0.7155, 0.8434], ["O", 0.1669, 0.6205, 0.9158], ["Zn", 0.6876, 0.0407, 0.7779], ["Zn", 0.9867, 0.8371, 0.6198], ["O", 0.9891, 0.7778, 0.6986], ["Zn", 0.9912, 0.1673, 0.9534], ["O", 0.3236, 0.6745, 0.5967], ["Zn", 0.8317, 0.5073, 0.6218], ["Zn", 0.373, 0.1667, 0.8857], ["O", 0.3362, 0.1693, 0.5965], ["N", 0.23, 0.3129, 0.8041], ["N", 0.1854, 0.3423, 0.6002], ["Zn", 0.8282, 0.8245, 0.9531], ["Zn", 0.8268, 0.0036, 0.6239], ["Zn", 0.5904, 0.7563, 0.7892], ["Zn", 0.371, 0.2688, 0.8204], ["Zn", 0.496, 0.0749, 0.8333], ["Zn", 0.0474, 0.1472, 0.676], ["O", 0.8229, 0.1672, 0.9667], ["Zn", 0.7224, 0.0425, 0.7192], ["O", 0.9257, 0.5483, 0.7594], ["Zn", 0.7541, 0.7972, 0.7389], ["O", 0.8289, 0.6666, 0.5968], ["O", 0.1393, 0.5151, 0.6477], ["Zn", 0.5402, 0.6271, 0.8749], ["Zn", 0.8595, 0.9295, 0.8465], ["Zn", 0.3289, 0.7952, 0.7893], ["O", 0.6758, 0.5187, 0.6464], ["O", 0.6435, 0.0853, 0.8564], ["Zn", 0.4921, 0.1678, 0.7762], ["Zn", 0.9679, 0.6175, 0.7184], ["O", 0.2529, 0.7791, 0.7513], ["Zn", 0.9958, 0.3776, 0.8529], ["Zn", 0.4852, 0.5852, 0.7133], ["O", 0.4967, 0.0003, 0.5979], ["O", 0.1708, 0.8535, 0.965], ["Zn", 0.6517, 0.5239, 0.8197], ["N", 0.3904, 0.656, 0.7995], ["Zn", 0.0764, 0.1285, 0.8878], ["Zn", 0.5189, 0.182, 0.9464], ["Zn", 0.0071, 0.2685, 0.7258], ["Zn", 0.2698, 0.7773, 0.9452], ["Zn", 0.1492, 0.6661, 0.6212], ["Zn", 0.6428, 0.8031, 0.667], ["O", 0.4957, 0.009, 0.9654], ["N", 0.3341, 0.665, 0.964], ["O", 0.7713, 0.9537, 0.8072], ["O", 0.8409, 0.1921, 0.7564], ["Zn", 0.8907, 0.6948, 0.7745], ["O", 0.5432, 0.2571, 0.9088], ["Zn", 0.5827, 0.46, 0.9118], ["Zn", 0.1516, 0.1614, 0.6181], ["O", 0.4816, 0.1752, 0.6449], ["Zn", 0.3359, 0.5122, 0.6194], ["O", 0.4433, 0.7511, 0.8719], ["O", 0.9899, 0.6847, 0.6444], ["Zn", 0.1917, 0.9682, 0.836], ["O", 0.1428, 0.4014, 0.753], ["Zn", 0.7956, 0.1307, 0.8311], ["N", 0.9671, 0.1368, 0.8598], ["O", 0.6725, 0.3396, 0.9669], ["Zn", 0.324, 0.1541, 0.6715], ["O", 0.6667, 0.0555, 0.9116], ["O", 0.993, 0.9961, 0.5966], ["O", 0.8823, 0.389, 0.8813], ["O", 0.1722, 0.0154, 0.6429], ["O", 0.7979, 0.3405, 0.6492], ["O", 0.5071, 0.5051, 0.8436], ["Zn", 0.8817, 0.4436, 0.7951], ["O", 0.5046, 0.4941, 0.9667], ["O", 0.2107, 0.1265, 0.9105], ["N", 0.4754, 0.6663, 0.6443], ["O", 0.9925, 0.4974, 0.5975], ["Zn", 0.6516, 0.6628, 0.6219], ["O", 0.6231, 0.8719, 0.7519], ["O", 0.9067, 0.0778, 0.7092], ["Zn", 0.7065, 0.2253, 0.8912], ["Zn", 0.5893, 0.4508, 0.7614], ["O", 0.5066, 0.4963, 0.597], ["N", 0.1659, 0.3367, 0.9626], ["Zn", 0.5101, 0.1673, 0.7195], ["Zn", 0.1513, 0.4983, 0.9489], ["O", 0.9896, 0.1739, 0.6428], ["Zn", 0.502, 0.9915, 0.6696], ["Zn", 0.6371, 0.3483, 0.6684], ["Zn", 0.3363, 0.3627, 0.9431], ["O", 0.9983, 0.9009, 0.8242], ["Zn", 0.329, 0.0027, 0.6199], ["Zn", 0.171, 0.0221, 0.9462], ["O", 0.6332, 0.3057, 0.7483], ["Zn", 0.9911, 0.5769, 0.8959], ["O", 0.686, 0.6546, 0.7725]]}, "structure_after_r2scan": {"lattice_angstrom": [[9.228, 5.328, 0.0], [-9.228, 5.328, 0.0], [0.0, 0.0, 48.681]], "sites_fractional": [["Si", 0.9976, 0.4982, 0.5631], ["Si", 0.1648, 0.832, 0.5631], ["Si", 0.9975, 0.9987, 0.5627], ["Si", 0.1709, 0.3343, 0.5647], ["Si", 0.3299, 0.6667, 0.5628], ["Si", 0.3336, 0.1669, 0.5626], ["Si", 0.5002, 0.4996, 0.5625], ["Si", 0.6661, 0.8327, 0.5627], ["Si", 0.4988, 0.9987, 0.5634], ["Si", 0.6668, 0.3315, 0.5627], ["Si", 0.8303, 0.6645, 0.5626], ["Si", 0.8327, 0.1656, 0.5634], ["C", 0.1636, 0.6655, 0.5501], ["C", 0.3325, 0.9989, 0.5505], ["C", 0.1661, 0.1658, 0.5505], ["C", 0.3338, 0.5012, 0.5504], ["C", 0.4986, 0.8328, 0.5504], ["C", 0.5004, 0.3328, 0.55], ["C", 0.6656, 0.6663, 0.5498], ["C", 0.8323, 0.9998, 0.5501], ["C", 0.6659, 0.1648, 0.5504], ["C", 0.8321, 0.4986, 0.55], ["C", 0.9985, 0.8322, 0.5503], ["C", 0.001, 0.3326, 0.551], ["Si", 0.1658, 0.6663, 0.5113], ["Si", 0.3331, 0.9996, 0.5114], ["Si", 0.1664, 0.1666, 0.5115], ["Si", 0.3332, 0.5001, 0.5115], ["Si", 0.4997, 0.8332, 0.5114], ["Si", 0.5001, 0.3332, 0.5112], ["Si", 0.6663, 0.6666, 0.5111], ["Si", 0.8332, 0.0001, 0.5113], ["Si", 0.6665, 0.1661, 0.5114], ["Si", 0.8331, 0.4996, 0.5113], ["Si", 0.9998, 0.8331, 0.5114], ["Si", 0.0004, 0.3331, 0.5118], ["C", 0.1667, 0.5, 0.4984], ["C", 0.3333, 0.8333, 0.4984], ["C", 0.1667, 1.0, 0.4984], ["C", 0.3333, 0.3333, 0.4984], ["C", 0.5, 0.6667, 0.4984], ["C", 0.5, 0.1667, 0.4984], ["C", 0.6667, 0.5, 0.4984], ["C", 0.8333, 0.8333, 0.4984], ["C", 0.6667, 1.0, 0.4984], ["C", 0.8333, 0.3333, 0.4984], ["C", 0.0, 0.6667, 0.4984], ["C", 0.0, 0.1667, 0.4984], ["Si", 0.1667, 0.5, 0.4595], ["Si", 0.3333, 0.8333, 0.4595], ["Si", 0.1667, 1.0, 0.4595], ["Si", 0.3333, 0.3333, 0.4595], ["Si", 0.5, 0.6667, 0.4595], ["Si", 0.5, 0.1667, 0.4595], ["Si", 0.6667, 0.5, 0.4595], ["Si", 0.8333, 0.8333, 0.4595], ["Si", 0.6667, 1.0, 0.4595], ["Si", 0.8333, 0.3333, 0.4595], ["Si", 0.0, 0.6667, 0.4595], ["Si", 0.0, 0.1667, 0.4595], ["C", 0.1667, 0.6667, 0.4465], ["C", 0.3333, 0.0, 0.4465], ["C", 0.1667, 0.1667, 0.4465], ["C", 0.3333, 0.5, 0.4465], ["C", 0.5, 0.8333, 0.4465], ["C", 0.5, 0.3333, 0.4465], ["C", 0.6667, 0.6667, 0.4465], ["C", 0.8333, 0.0, 0.4465], ["C", 0.6667, 0.1667, 0.4465], ["C", 0.8333, 0.5, 0.4465], ["C", 0.0, 0.8333, 0.4465], ["C", 0.0, 0.3333, 0.4465], ["Si", 0.1667, 0.6667, 0.4078], ["Si", 0.3333, 0.0, 0.4078], ["Si", 0.1667, 0.1667, 0.4078], ["Si", 0.3333, 0.5, 0.4078], ["Si", 0.5, 0.8333, 0.4078], ["Si", 0.5, 0.3333, 0.4078], ["Si", 0.6667, 0.6667, 0.4078], ["Si", 0.8333, 0.0, 0.4078], ["Si", 0.6667, 0.1667, 0.4078], ["Si", 0.8333, 0.5, 0.4078], ["Si", 0.0, 0.8333, 0.4078], ["Si", 0.0, 0.3333, 0.4078], ["C", 1.0, 0.5, 0.395], ["C", 0.1667, 0.8333, 0.395], ["C", 0.0, 0.0, 0.395], ["C", 0.1667, 0.3333, 0.395], ["C", 0.3333, 0.6667, 0.395], ["C", 0.3333, 0.1667, 0.395], ["C", 0.5, 0.5, 0.395], ["C", 0.6667, 0.8333, 0.395], ["C", 0.5, 1.0, 0.395], ["C", 0.6667, 0.3333, 0.395], ["C", 0.8333, 0.6667, 0.395], ["C", 0.8333, 0.1667, 0.395], ["Si", 1.0, 0.5, 0.356], ["Si", 0.1667, 0.8333, 0.356], ["Si", 0.0, 0.0, 0.356], ["Si", 0.1667, 0.3333, 0.356], ["Si", 0.3333, 0.6667, 0.356], ["Si", 0.3333, 0.1667, 0.356], ["Si", 0.5, 0.5, 0.356], ["Si", 0.6667, 0.8333, 0.356], ["Si", 0.5, 1.0, 0.356], ["Si", 0.6667, 0.3333, 0.356], ["Si", 0.8333, 0.6667, 0.356], ["Si", 0.8333, 0.1667, 0.356], ["C", 0.1667, 0.6667, 0.3431], ["C", 0.3333, 0.0, 0.3431], ["C", 0.1667, 0.1667, 0.3431], ["C", 0.3333, 0.5, 0.3431], ["C", 0.5, 0.8333, 0.3431], ["C", 0.5, 0.3333, 0.3431], ["C", 0.6667, 0.6667, 0.3431], ["C", 0.8333, 0.0, 0.3431], ["C", 0.6667, 0.1667, 0.3431], ["C", 0.8333, 0.5, 0.3431], ["C", 0.0, 0.8333, 0.3431], ["C", 0.0, 0.3333, 0.3431], ["H", 0.1667, 0.6667, 0.3211], ["H", 0.3333, 0.0, 0.3211], ["H", 0.1667, 0.1667, 0.3211], ["H", 0.3333, 0.5, 0.3211], ["H", 0.5, 0.8333, 0.3211], ["H", 0.5, 0.3333, 0.3211], ["H", 0.6667, 0.6667, 0.3211], ["H", 0.8333, 0.0, 0.3211], ["H", 0.6667, 0.1667, 0.3211], ["H", 0.8333, 0.5, 0.3211], ["H", 0.0, 0.8333, 0.3211], ["H", 0.0, 0.3333, 0.3211], ["Si", 0.9988, 0.5005, 0.0002], ["Si", 0.1663, 0.8346, 0.9993], ["Si", 0.0004, 0.9995, 0.9992], ["Si", 0.1689, 0.3352, 0.9987], ["Si", 0.3358, 0.6669, 0.9989], ["Si", 0.3366, 0.17, 1.0], ["Si", 0.5031, 0.4993, 0.0007], ["Si", 0.6645, 0.8313, 0.9991], ["Si", 0.4979, 0.9997, 0.9998], ["Si", 0.6679, 0.3344, 0.0006], ["Si", 0.8336, 0.6655, 0.0015], ["Si", 0.8306, 0.1673, 0.0002], ["C", 0.1676, 0.668, 0.012], ["C", 0.3328, 0.001, 0.0124], ["C", 0.168, 0.1675, 0.0119], ["C", 0.3348, 0.5, 0.0126], ["C", 0.5001, 0.8346, 0.0124], ["C", 0.5013, 0.3328, 0.0134], ["C", 0.6674, 0.6674, 0.0133], ["C", 0.8331, 1.0, 0.0122], ["C", 0.6646, 0.166, 0.0129], ["C", 0.8335, 0.4994, 0.0136], ["C", 0.0011, 0.8342, 0.0128], ["C", 0.0007, 0.3338, 0.0123], ["Si", 0.167, 0.6671, 0.0512], ["Si", 0.3331, 0.0001, 0.0515], ["Si", 0.1668, 0.1669, 0.0513], ["Si", 0.3332, 0.4998, 0.0514], ["Si", 0.5002, 0.8336, 0.0513], ["Si", 0.5, 0.333, 0.0519], ["Si", 0.6665, 0.6671, 0.0518], ["Si", 0.8332, 0.9996, 0.0513], ["Si", 0.6661, 0.1662, 0.0517], ["Si", 0.8333, 0.4997, 0.052], ["Si", 0.0005, 0.8339, 0.0517], ["Si", 0.0005, 0.3334, 0.0514], ["C", 0.1667, 0.5, 0.0645], ["C", 0.3333, 0.8333, 0.0645], ["C", 0.1667, 1.0, 0.0645], ["C", 0.3333, 0.3333, 0.0645], ["C", 0.5, 0.6667, 0.0645], ["C", 0.5, 0.1667, 0.0645], ["C", 0.6667, 0.5, 0.0645], ["C", 0.8333, 0.8333, 0.0645], ["C", 0.6667, 1.0, 0.0645], ["C", 0.8333, 0.3333, 0.0645], ["C", 0.0, 0.6667, 0.0645], ["C", 0.0, 0.1667, 0.0645], ["Si", 0.1667, 0.5, 0.1034], ["Si", 0.3333, 0.8333, 0.1034], ["Si", 0.1667, 1.0, 0.1034], ["Si", 0.3333, 0.3333, 0.1034], ["Si", 0.5, 0.6667, 0.1034], ["Si", 0.5, 0.1667, 0.1034], ["Si", 0.6667, 0.5, 0.1034], ["Si", 0.8333, 0.8333, 0.1034], ["Si", 0.6667, 1.0, 0.1034], ["Si", 0.8333, 0.3333, 0.1034], ["Si", 0.0, 0.6667, 0.1034], ["Si", 0.0, 0.1667, 0.1034], ["C", 0.1667, 0.6667, 0.1164], ["C", 0.3333, 0.0, 0.1164], ["C", 0.1667, 0.1667, 0.1164], ["C", 0.3333, 0.5, 0.1164], ["C", 0.5, 0.8333, 0.1164], ["C", 0.5, 0.3333, 0.1164], ["C", 0.6667, 0.6667, 0.1164], ["C", 0.8333, 0.0, 0.1164], ["C", 0.6667, 0.1667, 0.1164], ["C", 0.8333, 0.5, 0.1164], ["C", 0.0, 0.8333, 0.1164], ["C", 0.0, 0.3333, 0.1164], ["Si", 0.1667, 0.6667, 0.1552], ["Si", 0.3333, 0.0, 0.1552], ["Si", 0.1667, 0.1667, 0.1552], ["Si", 0.3333, 0.5, 0.1552], ["Si", 0.5, 0.8333, 0.1552], ["Si", 0.5, 0.3333, 0.1552], ["Si", 0.6667, 0.6667, 0.1552], ["Si", 0.8333, 0.0, 0.1552], ["Si", 0.6667, 0.1667, 0.1552], ["Si", 0.8333, 0.5, 0.1552], ["Si", 0.0, 0.8333, 0.1552], ["Si", 0.0, 0.3333, 0.1552], ["C", 1.0, 0.5, 0.168], ["C", 0.1667, 0.8333, 0.168], ["C", 0.0, 0.0, 0.168], ["C", 0.1667, 0.3333, 0.168], ["C", 0.3333, 0.6667, 0.168], ["C", 0.3333, 0.1667, 0.168], ["C", 0.5, 0.5, 0.168], ["C", 0.6667, 0.8333, 0.168], ["C", 0.5, 1.0, 0.168], ["C", 0.6667, 0.3333, 0.168], ["C", 0.8333, 0.6667, 0.168], ["C", 0.8333, 0.1667, 0.168], ["Si", 1.0, 0.5, 0.2069], ["Si", 0.1667, 0.8333, 0.2069], ["Si", 0.0, 0.0, 0.2069], ["Si", 0.1667, 0.3333, 0.2069], ["Si", 0.3333, 0.6667, 0.2069], ["Si", 0.3333, 0.1667, 0.2069], ["Si", 0.5, 0.5, 0.2069], ["Si", 0.6667, 0.8333, 0.2069], ["Si", 0.5, 1.0, 0.2069], ["Si", 0.6667, 0.3333, 0.2069], ["Si", 0.8333, 0.6667, 0.2069], ["Si", 0.8333, 0.1667, 0.2069], ["C", 0.1667, 0.6667, 0.2198], ["C", 0.3333, 0.0, 0.2198], ["C", 0.1667, 0.1667, 0.2198], ["C", 0.3333, 0.5, 0.2198], ["C", 0.5, 0.8333, 0.2198], ["C", 0.5, 0.3333, 0.2198], ["C", 0.6667, 0.6667, 0.2198], ["C", 0.8333, 0.0, 0.2198], ["C", 0.6667, 0.1667, 0.2198], ["C", 0.8333, 0.5, 0.2198], ["C", 0.0, 0.8333, 0.2198], ["C", 0.0, 0.3333, 0.2198], ["H", 0.1667, 0.6667, 0.2418], ["H", 0.3333, 0.0, 0.2418], ["H", 0.1667, 0.1667, 0.2418], ["H", 0.3333, 0.5, 0.2418], ["H", 0.5, 0.8333, 0.2418], ["H", 0.5, 0.3333, 0.2418], ["H", 0.6667, 0.6667, 0.2418], ["H", 0.8333, 0.0, 0.2418], ["H", 0.6667, 0.1667, 0.2418], ["H", 0.8333, 0.5, 0.2418], ["H", 0.0, 0.8333, 0.2418], ["H", 0.0, 0.3333, 0.2418], ["Zn", 0.1152, 0.2037, 0.8308], ["N", 0.5439, 0.9987, 0.706], ["O", 0.2142, 0.4962, 0.8581], ["Zn", 0.9694, 0.3768, 0.6694], ["Zn", 0.0363, 0.9563, 0.718], ["Zn", 0.8497, 0.3549, 0.7413], ["Zn", 0.0098, 0.7018, 0.8356], ["O", 0.3009, 0.8305, 0.6549], ["O", 0.6797, 0.71, 0.6996], ["O", 0.5017, 0.2889, 0.696], ["Zn", 0.3322, 0.2484, 0.7255], ["Zn", 0.3399, 0.4962, 0.8269], ["Zn", 0.3153, 0.6463, 0.6683], ["N", 0.4493, 0.5142, 0.9123], ["N", 0.1888, 0.1241, 0.6996], ["O", 0.8614, 0.5799, 0.8114], ["Zn", 0.2015, 0.9116, 0.7526], ["N", 0.9972, 0.8717, 0.7552], ["Zn", 0.5011, 0.6522, 0.9466], ["O", 0.837, 0.6628, 0.968], ["Zn", 0.3015, 0.5593, 0.8965], ["O", 0.44, 0.4391, 0.7414], ["O", 0.7966, 0.5559, 0.9126], ["Zn", 0.0157, 0.3356, 0.6171], ["N", 0.3815, 0.1213, 0.8466], ["N", 0.6601, 0.8245, 0.9633], ["O", 0.0232, 0.7283, 0.8739], ["O", 0.6689, 0.3276, 0.5968], ["O", 0.6441, 0.9798, 0.6452], ["O", 0.8312, 0.1653, 0.5976], ["N", 0.9472, 0.3023, 0.8169], ["O", 0.9921, 0.5012, 0.9664], ["O", 0.8158, 0.8289, 0.6447], ["Zn", 0.1613, 0.5635, 0.7367], ["O", 0.7419, 0.792, 0.8738], ["O", 0.6673, 0.8331, 0.5965], ["Zn", 0.6721, 0.1618, 0.6217], ["Zn", 0.4973, 0.8229, 0.6181], ["Zn", 0.812, 0.6763, 0.6684], ["O", 0.224, 0.7858, 0.8237], ["O", 0.558, 0.337, 0.7974], ["O", 0.5278, 0.0059, 0.7943], ["Zn", 0.511, 0.3349, 0.6165], ["Zn", 0.8326, 0.5041, 0.9489], ["O", 0.1635, 0.8323, 0.5974], ["Zn", 0.6272, 0.9098, 0.8821], ["Zn", 0.1312, 0.843, 0.6649], ["Zn", 0.3378, 0.4687, 0.7726], ["O", 0.347, 0.1778, 0.9652], ["Zn", 0.0478, 0.2868, 0.7847], ["O", 0.3612, 0.1035, 0.749], ["O", 0.3385, 0.6357, 0.7093], ["N", 0.9839, 0.4254, 0.709], ["Zn", 0.9495, 0.9333, 0.7883], ["Zn", 0.4428, 0.8272, 0.7287], ["Zn", 0.8542, 0.718, 0.8888], ["Zn", 0.6606, 0.9908, 0.9485], ["N", 0.0013, 0.9972, 0.9629], ["Zn", 0.3029, 0.706, 0.848], ["O", 0.1749, 0.6147, 0.9153], ["Zn", 0.7033, 0.0253, 0.7742], ["Zn", 0.9796, 0.8293, 0.6178], ["O", 0.9892, 0.7661, 0.6963], ["Zn", 0.9899, 0.1645, 0.9533], ["O", 0.321, 0.6708, 0.5967], ["Zn", 0.8311, 0.4995, 0.6211], ["Zn", 0.3866, 0.1464, 0.8853], ["O", 0.3399, 0.1707, 0.5967], ["N", 0.245, 0.3045, 0.8033], ["N", 0.1827, 0.3375, 0.6], ["Zn", 0.8303, 0.8235, 0.9534], ["Zn", 0.8278, 0.0035, 0.6236], ["Zn", 0.6083, 0.7411, 0.7872], ["Zn", 0.3894, 0.2687, 0.8215], ["Zn", 0.5093, 0.0593, 0.8326], ["Zn", 0.0561, 0.1327, 0.675], ["O", 0.8228, 0.1667, 0.9664], ["Zn", 0.7251, 0.0218, 0.7104], ["O", 0.972, 0.5313, 0.7639], ["Zn", 0.7617, 0.7814, 0.7364], ["O", 0.8237, 0.6606, 0.5963], ["O", 0.1378, 0.5069, 0.6476], ["Zn", 0.5428, 0.6091, 0.8747], ["Zn", 0.8705, 0.9208, 0.8454], ["Zn", 0.3485, 0.7828, 0.7903], ["O", 0.6659, 0.5015, 0.6447], ["O", 0.6556, 0.0643, 0.8551], ["Zn", 0.5158, 0.1628, 0.7763], ["Zn", 0.9857, 0.5965, 0.7027], ["O", 0.2708, 0.7738, 0.7528], ["Zn", 0.0076, 0.3453, 0.8563], ["Zn", 0.484, 0.5778, 0.7119], ["O", 0.4962, 0.9968, 0.5977], ["O", 0.1701, 0.846, 0.9649], ["Zn", 0.6677, 0.5096, 0.8204], ["N", 0.4084, 0.6407, 0.7973], ["Zn", 0.0914, 0.1029, 0.8873], ["Zn", 0.5192, 0.1778, 0.9474], ["Zn", 0.016, 0.2443, 0.727], ["Zn", 0.275, 0.775, 0.9459], ["Zn", 0.149, 0.6611, 0.6214], ["Zn", 0.6387, 0.8008, 0.6654], ["O", 0.4939, 0.003, 0.9652], ["N", 0.3375, 0.6609, 0.9638], ["O", 0.7843, 0.9363, 0.8056], ["O", 0.8668, 0.1884, 0.7584], ["Zn", 0.912, 0.6702, 0.7702], ["O", 0.5527, 0.243, 0.9089], ["Zn", 0.5859, 0.4435, 0.9123], ["Zn", 0.1533, 0.1611, 0.6175], ["O", 0.4813, 0.1576, 0.6451], ["Zn", 0.3309, 0.5061, 0.6194], ["O", 0.4513, 0.7381, 0.8731], ["O", 0.9816, 0.6787, 0.6432], ["Zn", 0.2078, 0.9651, 0.8348], ["O", 0.1557, 0.3883, 0.7516], ["Zn", 0.7991, 0.1162, 0.8281], ["N", 0.9863, 0.1244, 0.8602], ["O", 0.6726, 0.3378, 0.9668], ["Zn", 0.3314, 0.1472, 0.6717], ["O", 0.683, 0.0403, 0.9112], ["O", 0.9916, 0.9958, 0.5968], ["O", 0.892, 0.3713, 0.8823], ["O", 0.1722, 0.0202, 0.643], ["O", 0.7963, 0.3271, 0.6485], ["O", 0.5167, 0.49, 0.8428], ["Zn", 0.9134, 0.4378, 0.7995], ["O", 0.5091, 0.4932, 0.9673], ["O", 0.2197, 0.0896, 0.9092], ["N", 0.4709, 0.6582, 0.6443], ["O", 0.9918, 0.4958, 0.5973], ["Zn", 0.6491, 0.6587, 0.6205], ["O", 0.631, 0.8544, 0.7501], ["O", 0.9112, 0.0589, 0.7087], ["Zn", 0.7171, 0.2102, 0.8926], ["Zn", 0.6016, 0.4403, 0.7605], ["O", 0.5036, 0.4957, 0.5965], ["N", 0.1668, 0.3321, 0.9623], ["Zn", 0.5308, 0.1585, 0.7199], ["Zn", 0.155, 0.4958, 0.9494], ["O", 0.982, 0.178, 0.6454], ["Zn", 0.4927, 0.9867, 0.6675], ["Zn", 0.6416, 0.3377, 0.6677], ["Zn", 0.342, 0.3584, 0.9454], ["O", 0.0146, 0.8936, 0.8238], ["Zn", 0.3271, 0.0014, 0.6183], ["Zn", 0.1733, 0.0147, 0.9471], ["O", 0.6552, 0.3007, 0.7479], ["Zn", 0.9966, 0.5621, 0.8959], ["O", 0.7118, 0.6465, 0.769]]}, "definitions": "The barrier for holes is the channel's valence edge less the insulator's, and that for electrons is the insulator's conduction edge less the channel's. By our own rule, the glass's valence edge passes over one filled level for every 20 anions, which in oxides usually puts it 0.2 to 0.7 eV under the highest, and with nitrogen can put it further. Its conduction edge passes over up to as many empty levels that are spread over fewer than ten atoms.", "run_times": ["r²SCAN and HSE06 on the channel's crystal (8 atoms): 8 s on 16 vCPUs (Intel Xeon).", "melt, quench and vibrations of the glass with PET-MAD, 6 runs (147 atoms): 2,649 to 4,424 s each on 4 vCPUs (AMD EPYC).", "r²SCAN relaxation of the glass in the DFT code, with no result: 371 s on 16 vCPUs (AMD EPYC).", "r²SCAN relaxation of the glass in the DFT code, 5 runs (147 atoms): 238 to 810 s each on 16 vCPUs (AMD EPYC, Intel Xeon).", "levels of the glass in the DFT code, once with HSE06 and twice with dielectric-dependent PBE0, 5 runs (147 atoms): 733 to 990 s each on 16 vCPUs (AMD EPYC).", "melt and quench of the insulator on the channel with PET-MAD, 10 runs (318 atoms): 708 to 2,526 s each on 16 vCPUs (AMD EPYC, Intel Xeon).", "r²SCAN relaxation of the stack in the DFT code, 10 runs (414 atoms): 269 to 983 s each on 16 vCPUs (AMD EPYC, Intel Xeon)."]}